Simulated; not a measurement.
{"formula": "Cs3Bi", "space_group": "Fm-3m", "property": "band gap", "method": {"name": "HSE06, without phonons or spin–orbit coupling, but for the values that name the coupling", "program": "dft", "known_error": "In our tests on 56 compounds of Tl, Pb or Bi, HSE06 without spin–orbit coupling missed the measured gap by 0.5 eV on average, and was usually too wide."}, "notes": ["The change that spin–orbit coupling makes to the gap is from HSE06 made self-consistent with it.", "The gap with the coupling is the one to compare with measurement.", "In our tests on 16 gaps under 4 eV, HSE06 with the coupling was 0.2 eV narrower than measured on average, and it can be 1 eV narrower in an ionic crystal."], "caution": "The crystal's structure or ground state is in some doubt; see the notes after the results.", "values": {"band_gap_eV": 0.96, "gap_type": "indirect", "valence_top_at": "X", "conduction_bottom_at": "Γ", "least_direct_gap_eV": 1.4, "least_direct_gap_at": "Γ", "band_gap_with_spin_orbit_eV": 0.54, "least_direct_gap_with_spin_orbit_eV": 0.97}, "measured": ["Measured: band gap 0.55 eV (β)."], "structure": {"cell": {"a": 9.218}, "sites": [["Cs", "4a", 0, 0, 0], ["Cs", "8c", 0.25, 0.25, 0.25], ["Bi", "4b", 0.5, 0.5, 0.5]], "relaxed_in": "r²SCAN+rVV10", "starting_structure": "a calculated one from the Materials Project"}, "ground_state": {"method": "r²SCAN+rVV10", "program": "dft", "energy_above_hull_meV_per_atom": 0, "band_gap_eV": 0.92, "band_gap_with_spin_orbit_eV": 0.55, "magnetic_order": "none"}, "notes_on_the_results": {"notes": ["The remaining notes are on the crystal's structure and ground state.", "Learned potentials relaxed some other structures of this formula and put them higher, and DFT didn't calculate them, so one may still be lower."]}, "run_times": {"this_property": ["HSE06 single point (4 atoms, 4×4×4 k-mesh): 8 s on 16 vCPUs (AMD EPYC).", "HSE06 single point with band energies (4 atoms, 3×3×3 k-mesh, bands at 1 k-point): 7 s on 16 vCPUs (Intel Xeon).", "HSE06+SOC single point with band energies (4 atoms, 3×3×3 k-mesh, bands at 1 k-point): 25 s on 16 vCPUs (AMD EPYC).", "Together these used 11 vCPU-minutes."]}}